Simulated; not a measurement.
{"formula": "Ca3Ag2Br8", "space_group": "C2/m", "property": "spin–orbit splittings at the band edges", "method": {"name": "r²SCAN with spin–orbit coupling", "program": "dft", "known_error": "In our tests on 11 semiconductors with no atom heavier than tellurium, r²SCAN's split-off energies were typically 5% under the measured ones (in Carrier and Wei, arXiv:cond-mat/0403409), while its gaps are usually too narrow, and its spin splittings have had only one test against measurement (Sakano et al., arXiv:1205.3005)."}, "notes": ["The bands, and so the gap, were made self-consistent with spin–orbit coupling, with no atom moved.", "The crystal has an inversion, which with time reversal keeps every level twofold, so no band's spins are split.", "The remaining notes are on the crystal's structure and ground state.", "r²SCAN+rVV10 puts Cu's and Ag's filled d levels too high, so such a compound's gap is typically 1 to 2 eV too narrow, and can close."], "caution": "The crystal's structure or ground state is in some doubt; see the notes after the results.", "structure": {"cell": {"a": 13.45, "b": 8.57, "c": 7.399, "beta": 111.79}, "sites": [["Ag", "4i", 0.3815, 0, 0.9195], ["Ca", "2a", 0, 0, 0], ["Ca", "4h", 0, 0.2519, 0.5], ["Br", "4i", 0.1262, 0, 0.751], ["Br", "4i", 0.371, 0, 0.2683], ["Br", "8j", 0.1267, 0.2337, 0.2625]], "relaxed_in": "r²SCAN+rVV10", "starting_structure": "a calculated one from the Alexandria database"}, "values": {"r²SCAN_gap_without_the_coupling_eV": 3.59, "r²SCAN_gap_with_the_coupling_eV": 3.53, "valence_top_at": "Γ", "conduction_bottom_at": "Γ", "valence_spin_splitting_meV": 0, "valence_spin_splitting_coefficient_α_eV_Å": 0, "conduction_spin_splitting_meV": 0, "conduction_spin_splitting_coefficient_α_eV_Å": 0}, "ground_state": {"method": "r²SCAN+rVV10", "program": "dft", "energy_above_hull_meV_per_atom": 22, "magnetic_order": "none"}, "notes_on_the_results": {"notes": ["Without the coupling, neither edge is a threefold level that lies clear of the other bands, so no split-off energy is given.", "The remaining notes are on the crystal's structure and ground state.", "The crystal's strongest bonds, judged by their lengths, formed layers before its relaxation, and now form a three-dimensional network."]}, "run_times": {"this_property": ["r²SCAN single point, 2 runs (13 atoms): 4 s (24 k-points) and 25 s (105 k-points) on 4 vCPUs (AMD EPYC).", "r²SCAN single point with band energies (13 atoms, 24 k-points, bands at 75 k-points): 11 s on 16 vCPUs (AMD EPYC).", "r²SCAN single point with band energies (13 atoms, 24 k-points, bands at 15 k-points): 17 s on 4 vCPUs (AMD EPYC).", "r²SCAN+SOC single point with band energies (13 atoms, 24 k-points, with a search for the band edges over many further k-points): 13 s on 16 vCPUs (AMD EPYC).", "Together these used 9.5 vCPU-minutes."]}}